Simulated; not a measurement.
{"material": "amorphous Ga₀.₈Hf₀.₂O₁.₃₇N₀.₁₅ on GaN", "family": "amorphous insulators on GaN and silicon carbide", "design": {"channel": "GaN", "host": "Ga", "guest": "Hf", "share": 0.2, "nitrogen": 0.1}, "what": "one periodic stack of amorphous Ga₀.₈Hf₀.₂O₁.₃₇N₀.₁₅ and GaN(0001), with two interfaces", "formula": "Ga160Hf10H18N128O77", "method": "Quenched from the melt with the learned potential PET-MAD, and partly relaxed in r²SCAN with the channel's inner planes held. The barriers use this stack's line-up, HSE06 edges for the channel, and dielectric-dependent PBE0 edges for the vibrating glass. The channel is two mirrored halves, whose backs are capped with hydrogen and face each other across a gap.", "check_against_measurements": {"summary": "Barriers for holes were compared with 18 photoemission values from three groups, mostly of simple oxides on GaN. A change of insulator within one group's values was 0.63 eV off, against 1.03 eV for predicting no change, but among the metal oxides alone it was hardly better than predicting no change. Barriers for electrons failed the same check (1.6 eV off, no better than no change), and oxynitrides, the interface's own dipole and the other properties are unchecked.", "properties": {"barrier for holes": {"bar": "missed, with an error in a change of 0.63 eV, where 0.5 was allowed and predicting no change gives 1.03", "least_change_taken_as_resolved": "0.65 eV"}}, "failed": {"barrier for electrons": "an error in a change of 1.63 eV, against a bar of 0.50 and 1.60 for predicting no change"}}, "known_limit": "Against 12 measured cases on GaN and SiC, ten of this method's conduction edges were within about 0.8 eV, as often high as low. MgO's was about 3 eV too low, and that of an oxide of Al and Ti 1.5 eV too high. So a change in the barrier for electrons between insulators was no better than predicting none.", "caveats": ["By our own rule, a cell is partly crystallised if its cations' strongest Bragg peak is over half a perfect crystal's. Glassy ones have 0.15 to 0.4 of it, and some lie between.", "The hybrid's gaps of these glasses can miss those of real films by about 2 eV either way. Silica's is 9.9 eV against a measured 8.9 (Afanas'ev and Stesmans, 2000), and MgO's barriers on GaN are 2.3 eV for holes and 0.1 for electrons, against a measured 1.2 and 2.8 (Supardan and colleagues, 2019)."], "against_photoemission": "This very pair wasn't compared. In the check's Ga₂O₃ on GaN, the insulator's conduction edge over the channel's valence edge is 0.38 eV below one group's measured value, and the barrier for holes is within 0.1 eV of one group's measured value. Nitrogen moves the valence edge, and this design may miss by another amount.", "quench_ps": 13.8, "partly_crystallised": false, "strongest_bragg_peak_of_the_cations": 0.215, "barriers_ev": {"electrons": 0.649, "holes": 0.706}, "r2scan_gap_at_one_k_point_ev": 1.882, "largest_force_left_ev_angstrom": 0.115, "structure_from_learned_potential": {"lattice_angstrom": [[9.567, 5.524, 0.0], [-9.567, 5.524, 0.0], [0.0, 0.0, 46.221]], "sites_fractional": [["Ga", 0.001, 0.5055, 0.6062], ["Ga", 0.1678, 0.8347, 0.6077], ["Ga", 0.9954, 0.9974, 0.6105], ["Ga", 0.1615, 0.3277, 0.6065], ["Ga", 0.331, 0.6655, 0.6073], ["Ga", 0.3329, 0.168, 0.606], ["Ga", 0.4959, 0.4998, 0.6048], ["Ga", 0.6636, 0.8359, 0.6055], ["Ga", 0.4941, 0.0015, 0.6063], ["Ga", 0.6672, 0.3337, 0.6068], ["Ga", 0.8238, 0.6644, 0.6077], ["Ga", 0.8315, 0.167, 0.6038], ["N", 0.1677, 0.6693, 0.5932], ["N", 0.3295, 0.0001, 0.5925], ["N", 0.1617, 0.1601, 0.5933], ["N", 0.3269, 0.4975, 0.5929], ["N", 0.4953, 0.8336, 0.5933], ["N", 0.501, 0.3343, 0.5928], ["N", 0.6616, 0.6687, 0.592], ["N", 0.834, 0.9997, 0.5927], ["N", 0.6631, 0.1666, 0.5924], ["N", 0.8328, 0.5029, 0.5933], ["N", 0.9967, 0.8307, 0.5954], ["N", 0.9987, 0.3372, 0.593], ["Ga", 0.1672, 0.6674, 0.5509], ["Ga", 0.3327, 0.9998, 0.5506], ["Ga", 0.1654, 0.1648, 0.5512], ["Ga", 0.3322, 0.4998, 0.5507], ["Ga", 0.4992, 0.8333, 0.5509], ["Ga", 0.5003, 0.3331, 0.5506], ["Ga", 0.6664, 0.667, 0.5503], ["Ga", 0.8344, 0.9995, 0.5507], ["Ga", 0.6657, 0.1668, 0.5504], ["Ga", 0.8333, 0.5007, 0.551], ["Ga", 0.9997, 0.8334, 0.5521], ["Ga", 0.0005, 0.3344, 0.5506], ["N", 0.0, 0.5, 0.537], ["N", 0.1667, 0.8333, 0.537], ["N", 0.0, 0.0, 0.537], ["N", 0.1667, 0.3333, 0.537], ["N", 0.3333, 0.6667, 0.537], ["N", 0.3333, 0.1667, 0.537], ["N", 0.5, 0.5, 0.537], ["N", 0.6667, 0.8333, 0.537], ["N", 0.5, 0.0, 0.537], ["N", 0.6667, 0.3333, 0.537], ["N", 0.8333, 0.6667, 0.537], ["N", 0.8333, 0.1667, 0.537], ["Ga", 0.0, 0.5, 0.4946], ["Ga", 0.1667, 0.8333, 0.4946], ["Ga", 0.0, 0.0, 0.4946], ["Ga", 0.1667, 0.3333, 0.4946], ["Ga", 0.3333, 0.6667, 0.4946], ["Ga", 0.3333, 0.1667, 0.4946], ["Ga", 0.5, 0.5, 0.4946], ["Ga", 0.6667, 0.8333, 0.4946], ["Ga", 0.5, 0.0, 0.4946], ["Ga", 0.6667, 0.3333, 0.4946], ["Ga", 0.8333, 0.6667, 0.4946], ["Ga", 0.8333, 0.1667, 0.4946], ["N", 0.1667, 0.6667, 0.4808], ["N", 0.3333, 1.0, 0.4808], ["N", 0.1667, 0.1667, 0.4808], ["N", 0.3333, 0.5, 0.4808], ["N", 0.5, 0.8333, 0.4808], ["N", 0.5, 0.3333, 0.4808], ["N", 0.6667, 0.6667, 0.4808], ["N", 0.8333, 1.0, 0.4808], ["N", 0.6667, 0.1667, 0.4808], ["N", 0.8333, 0.5, 0.4808], ["N", 0.0, 0.8333, 0.4808], ["N", 1.0, 0.3333, 0.4808], ["Ga", 0.1667, 0.6667, 0.4385], ["Ga", 0.3333, 1.0, 0.4385], ["Ga", 0.1667, 0.1667, 0.4385], ["Ga", 0.3333, 0.5, 0.4385], ["Ga", 0.5, 0.8333, 0.4385], ["Ga", 0.5, 0.3333, 0.4385], ["Ga", 0.6667, 0.6667, 0.4385], ["Ga", 0.8333, 1.0, 0.4385], ["Ga", 0.6667, 0.1667, 0.4385], ["Ga", 0.8333, 0.5, 0.4385], ["Ga", 0.0, 0.8333, 0.4385], ["Ga", 1.0, 0.3333, 0.4385], ["N", 0.0, 0.5, 0.4246], ["N", 0.1667, 0.8333, 0.4246], ["N", 0.0, 0.0, 0.4246], ["N", 0.1667, 0.3333, 0.4246], ["N", 0.3333, 0.6667, 0.4246], ["N", 0.3333, 0.1667, 0.4246], ["N", 0.5, 0.5, 0.4246], ["N", 0.6667, 0.8333, 0.4246], ["N", 0.5, 0.0, 0.4246], ["N", 0.6667, 0.3333, 0.4246], ["N", 0.8333, 0.6667, 0.4246], ["N", 0.8333, 0.1667, 0.4246], ["Ga", 0.0, 0.5, 0.3823], ["Ga", 0.1667, 0.8333, 0.3823], ["Ga", 0.0, 0.0, 0.3823], ["Ga", 0.1667, 0.3333, 0.3823], ["Ga", 0.3333, 0.6667, 0.3823], ["Ga", 0.3333, 0.1667, 0.3823], ["Ga", 0.5, 0.5, 0.3823], ["Ga", 0.6667, 0.8333, 0.3823], ["Ga", 0.5, 0.0, 0.3823], ["Ga", 0.6667, 0.3333, 0.3823], ["Ga", 0.8333, 0.6667, 0.3823], ["Ga", 0.8333, 0.1667, 0.3823], ["N", 0.1667, 0.6667, 0.3684], ["N", 0.3333, 1.0, 0.3684], ["N", 0.1667, 0.1667, 0.3684], ["N", 0.3333, 0.5, 0.3684], ["N", 0.5, 0.8333, 0.3684], ["N", 0.5, 0.3333, 0.3684], ["N", 0.6667, 0.6667, 0.3684], ["N", 0.8333, 1.0, 0.3684], ["N", 0.6667, 0.1667, 0.3684], ["N", 0.8333, 0.5, 0.3684], ["N", 0.0, 0.8333, 0.3684], ["N", 1.0, 0.3333, 0.3684], ["H", 0.3333, 1.0, 0.3464], ["H", 0.1667, 0.1667, 0.3464], ["H", 0.3333, 0.5, 0.3464], ["H", 0.5, 0.8333, 0.3464], ["H", 0.6667, 0.6667, 0.3464], ["H", 0.6667, 0.1667, 0.3464], ["H", 0.8333, 0.5, 0.3464], ["H", 0.0, 0.8333, 0.3464], ["H", 1.0, 0.3333, 0.3464], ["Ga", 0.0082, 0.5041, 0.9994], ["Ga", 0.1693, 0.8302, 0.9984], ["Ga", 0.002, 0.9994, 0.0], ["Ga", 0.172, 0.3336, 0.0001], ["Ga", 0.3388, 0.6649, 0.0021], ["Ga", 0.3362, 0.1642, 0.0017], ["Ga", 0.502, 0.4957, 0.9995], ["Ga", 0.6713, 0.8374, 0.0016], ["Ga", 0.5029, 0.9993, 0.0019], ["Ga", 0.6729, 0.3362, 1.0], ["Ga", 0.8368, 0.6684, 0.9979], ["Ga", 0.8364, 0.1673, 0.0018], ["N", 0.1721, 0.6688, 0.014], ["N", 0.3333, 0.9956, 0.0137], ["N", 0.1696, 0.1658, 0.0142], ["N", 0.3373, 0.4965, 0.015], ["N", 0.503, 0.8341, 0.0151], ["N", 0.5046, 0.331, 0.0142], ["N", 0.669, 0.667, 0.0131], ["N", 0.8362, 0.0019, 0.015], ["N", 0.6698, 0.1683, 0.014], ["N", 0.8395, 0.5035, 0.0135], ["N", 0.0042, 0.8325, 0.0126], ["N", 0.0041, 0.3343, 0.0138], ["Ga", 0.167, 0.6671, 0.0561], ["Ga", 0.3326, 0.9988, 0.0562], ["Ga", 0.1667, 0.1668, 0.0562], ["Ga", 0.3339, 0.4989, 0.0565], ["Ga", 0.5004, 0.8332, 0.0568], ["Ga", 0.5009, 0.3335, 0.0563], ["Ga", 0.6671, 0.6663, 0.0556], ["Ga", 0.8338, 0.0003, 0.0568], ["Ga", 0.6673, 0.1675, 0.0564], ["Ga", 0.8345, 0.501, 0.0556], ["Ga", 0.0004, 0.8328, 0.0554], ["Ga", 0.0011, 0.3341, 0.0561], ["N", 0.0, 0.5, 0.07], ["N", 0.1667, 0.8333, 0.07], ["N", 0.0, 0.0, 0.07], ["N", 0.1667, 0.3333, 0.07], ["N", 0.3333, 0.6667, 0.07], ["N", 0.3333, 0.1667, 0.07], ["N", 0.5, 0.5, 0.07], ["N", 0.6667, 0.8333, 0.07], ["N", 0.5, 0.0, 0.07], ["N", 0.6667, 0.3333, 0.07], ["N", 0.8333, 0.6667, 0.07], ["N", 0.8333, 0.1667, 0.07], ["Ga", 0.0, 0.5, 0.1124], ["Ga", 0.1667, 0.8333, 0.1124], ["Ga", 0.0, 0.0, 0.1124], ["Ga", 0.1667, 0.3333, 0.1124], ["Ga", 0.3333, 0.6667, 0.1124], ["Ga", 0.3333, 0.1667, 0.1124], ["Ga", 0.5, 0.5, 0.1124], ["Ga", 0.6667, 0.8333, 0.1124], ["Ga", 0.5, 0.0, 0.1124], ["Ga", 0.6667, 0.3333, 0.1124], ["Ga", 0.8333, 0.6667, 0.1124], ["Ga", 0.8333, 0.1667, 0.1124], ["N", 0.1667, 0.6667, 0.1262], ["N", 0.3333, 1.0, 0.1262], ["N", 0.1667, 0.1667, 0.1262], ["N", 0.3333, 0.5, 0.1262], ["N", 0.5, 0.8333, 0.1262], ["N", 0.5, 0.3333, 0.1262], ["N", 0.6667, 0.6667, 0.1262], ["N", 0.8333, 1.0, 0.1262], ["N", 0.6667, 0.1667, 0.1262], ["N", 0.8333, 0.5, 0.1262], ["N", 0.0, 0.8333, 0.1262], ["N", 1.0, 0.3333, 0.1262], ["Ga", 0.1667, 0.6667, 0.1686], ["Ga", 0.3333, 1.0, 0.1686], ["Ga", 0.1667, 0.1667, 0.1686], ["Ga", 0.3333, 0.5, 0.1686], ["Ga", 0.5, 0.8333, 0.1686], ["Ga", 0.5, 0.3333, 0.1686], ["Ga", 0.6667, 0.6667, 0.1686], ["Ga", 0.8333, 1.0, 0.1686], ["Ga", 0.6667, 0.1667, 0.1686], ["Ga", 0.8333, 0.5, 0.1686], ["Ga", 0.0, 0.8333, 0.1686], ["Ga", 1.0, 0.3333, 0.1686], ["N", 0.0, 0.5, 0.1824], ["N", 0.1667, 0.8333, 0.1824], ["N", 0.0, 0.0, 0.1824], ["N", 0.1667, 0.3333, 0.1824], ["N", 0.3333, 0.6667, 0.1824], ["N", 0.3333, 0.1667, 0.1824], ["N", 0.5, 0.5, 0.1824], ["N", 0.6667, 0.8333, 0.1824], ["N", 0.5, 0.0, 0.1824], ["N", 0.6667, 0.3333, 0.1824], ["N", 0.8333, 0.6667, 0.1824], ["N", 0.8333, 0.1667, 0.1824], ["Ga", 0.0, 0.5, 0.2248], ["Ga", 0.1667, 0.8333, 0.2248], ["Ga", 0.0, 0.0, 0.2248], ["Ga", 0.1667, 0.3333, 0.2248], ["Ga", 0.3333, 0.6667, 0.2248], ["Ga", 0.3333, 0.1667, 0.2248], ["Ga", 0.5, 0.5, 0.2248], ["Ga", 0.6667, 0.8333, 0.2248], ["Ga", 0.5, 0.0, 0.2248], ["Ga", 0.6667, 0.3333, 0.2248], ["Ga", 0.8333, 0.6667, 0.2248], ["Ga", 0.8333, 0.1667, 0.2248], ["N", 0.1667, 0.6667, 0.2386], ["N", 0.3333, 1.0, 0.2386], ["N", 0.1667, 0.1667, 0.2386], ["N", 0.3333, 0.5, 0.2386], ["N", 0.5, 0.8333, 0.2386], ["N", 0.5, 0.3333, 0.2386], ["N", 0.6667, 0.6667, 0.2386], ["N", 0.8333, 1.0, 0.2386], ["N", 0.6667, 0.1667, 0.2386], ["N", 0.8333, 0.5, 0.2386], ["N", 0.0, 0.8333, 0.2386], ["N", 1.0, 0.3333, 0.2386], ["H", 0.3333, 1.0, 0.2607], ["H", 0.1667, 0.1667, 0.2607], ["H", 0.3333, 0.5, 0.2607], ["H", 0.5, 0.8333, 0.2607], ["H", 0.6667, 0.6667, 0.2607], ["H", 0.6667, 0.1667, 0.2607], ["H", 0.8333, 0.5, 0.2607], ["H", 0.0, 0.8333, 0.2607], ["H", 1.0, 0.3333, 0.2607], ["O", 0.3373, 0.1538, 0.9613], ["O", 0.1531, 0.1706, 0.8555], ["O", 0.979, 0.0488, 0.802], ["O", 0.7941, 0.5247, 0.6922], ["Ga", 0.3443, 0.0041, 0.944], ["O", 0.1359, 0.2812, 0.6448], ["Ga", 0.7677, 0.7942, 0.6663], ["N", 0.0292, 0.5043, 0.9582], ["O", 0.4542, 0.2283, 0.8548], ["O", 0.9745, 0.1384, 0.6982], ["Ga", 0.4699, 0.2309, 0.8946], ["O", 0.0347, 0.7835, 0.8177], ["N", 0.6348, 0.4067, 0.9016], ["O", 0.4972, 0.0134, 0.6465], ["Ga", 0.3629, 0.3509, 0.7674], ["Ga", 0.5285, 0.9722, 0.7215], ["Ga", 0.7247, 0.7891, 0.8455], ["O", 0.8834, 0.0663, 0.7514], ["Ga", 0.5676, 0.6091, 0.7292], ["O", 0.2071, 0.8396, 0.6477], ["O", 0.8299, 0.6635, 0.9579], ["O", 0.7024, 0.3564, 0.9595], ["Ga", 0.3201, 0.2702, 0.6763], ["O", 0.7504, 0.6344, 0.8554], ["N", 0.6844, 0.6773, 0.9126], ["Ga", 0.512, 0.7955, 0.7738], ["O", 0.3958, 0.6929, 0.8033], ["Ga", 0.6023, 0.5422, 0.8812], ["O", 0.3507, 0.803, 0.8661], ["O", 0.3661, 0.9449, 0.703], ["O", 0.2781, 0.4139, 0.6887], ["N", 0.9088, 0.2292, 0.8491], ["Ga", 0.0848, 0.6642, 0.9324], ["O", 0.3836, 0.5048, 0.745], ["O", 0.8737, 0.8247, 0.6999], ["O", 0.978, 0.0011, 0.9615], ["O", 0.9971, 0.1673, 0.9074], ["Hf", 0.6396, 0.3731, 0.7688], ["O", 0.2283, 0.3584, 0.801], ["O", 0.9515, 0.9556, 0.6501], ["O", 0.8365, 0.1746, 0.9595], ["Ga", 0.4743, 0.8549, 0.8319], ["Ga", 0.8606, 0.632, 0.8239], ["O", 0.688, 0.5514, 0.7427], ["O", 0.1898, 0.6069, 0.9102], ["Ga", 0.201, 0.5019, 0.942], ["O", 0.4949, 0.819, 0.9148], ["O", 0.0372, 0.6323, 0.7502], ["O", 0.9374, 0.6398, 0.9094], ["O", 0.3443, 0.1625, 0.6456], ["Ga", 0.2798, 0.1086, 0.7336], ["Hf", 0.831, 0.8797, 0.7747], ["Ga", 0.9679, 0.1013, 0.8401], ["O", 0.8207, 0.1622, 0.6436], ["O", 0.5454, 0.7542, 0.8545], ["O", 0.0481, 0.927, 0.9079], ["O", 0.4189, 0.0497, 0.907], ["Ga", 0.2209, 0.4644, 0.7213], ["Ga", 0.0236, 0.0048, 0.6887], ["O", 0.4766, 0.4849, 0.6444], ["O", 0.7951, 0.3586, 0.7461], ["O", 0.7668, 0.7553, 0.8086], ["O", 0.8844, 0.2558, 0.7876], ["Hf", 0.1936, 0.9253, 0.7977], ["Ga", 0.943, 0.4625, 0.7726], ["Ga", 0.8555, 0.1854, 0.8873], ["Ga", 0.827, 0.4756, 0.8877], ["Ga", 0.9842, 0.2398, 0.6663], ["O", 0.4492, 0.2521, 0.7485], ["O", 0.2944, 0.1198, 0.8113], ["Ga", 0.3346, 0.3155, 0.9439], ["O", 0.3512, 0.6442, 0.9633], ["O", 0.0686, 0.5064, 0.8033], ["O", 0.6387, 0.7693, 0.7535], ["O", 0.2315, 0.9419, 0.7541], ["O", 0.5751, 0.6654, 0.6912], ["Ga", 0.4103, 0.5746, 0.6686], ["O", 0.6864, 0.0689, 0.9055], ["O", 0.6571, 0.852, 0.6461], ["N", 0.1733, 0.3252, 0.9578], ["O", 0.3628, 0.9231, 0.811], ["O", 0.8552, 0.9498, 0.8618], ["Ga", 0.1151, 0.1001, 0.8933], ["Ga", 0.0007, 0.1608, 0.947], ["Ga", 0.991, 0.415, 0.8397], ["O", 0.2333, 0.6248, 0.7041], ["O", 0.412, 0.816, 0.7451], ["O", 0.6576, 0.8526, 0.9616], ["Ga", 0.1699, 0.6729, 0.6677], ["O", 0.0136, 0.5332, 0.6471], ["Ga", 0.6306, 0.9795, 0.9404], ["N", 0.6835, 0.0402, 0.6988], ["O", 0.1904, 0.8321, 0.956], ["O", 0.6041, 0.214, 0.7997], ["O", 0.3641, 0.524, 0.9137], ["Ga", 0.6717, 0.5019, 0.9406], ["O", 0.0672, 0.3685, 0.7443], ["O", 0.3042, 0.2265, 0.9079], ["O", 0.8123, 0.5056, 0.7934], ["O", 0.196, 0.5054, 0.8498], ["O", 0.8972, 0.5056, 0.8509], ["O", 0.4336, 0.4724, 0.861], ["N", 0.2189, 0.0845, 0.6947], ["Hf", 0.5251, 0.6719, 0.9373], ["Hf", 0.2164, 0.7722, 0.7299], ["Ga", 0.6552, 0.0149, 0.6604], ["O", 0.4878, 0.3959, 0.7977], ["Ga", 0.8527, 0.4289, 0.6696], ["O", 0.9418, 0.8193, 0.7551], ["Ga", 0.629, 0.4733, 0.6669], ["O", 0.0778, 0.7383, 0.6983], ["O", 0.5028, 0.0084, 0.9615], ["O", 0.7624, 0.6462, 0.6462], ["Ga", 0.6976, 0.1219, 0.7891], ["Hf", 0.8954, 0.6706, 0.7236], ["O", 0.5614, 0.0393, 0.8503], ["O", 0.1951, 0.1973, 0.7542], ["Hf", 0.3435, 0.6252, 0.8785], ["O", 0.4952, 0.3623, 0.6923], ["Ga", 0.4694, 0.1114, 0.8273], ["Ga", 0.8821, 0.7769, 0.9178], ["Hf", 0.0411, 0.2168, 0.7748], ["Ga", 0.5008, 0.9544, 0.887], ["N", 0.5019, 0.4775, 0.9583], ["Ga", 0.2419, 0.53, 0.8104], ["O", 0.8712, 0.3493, 0.9055], ["O", 0.9204, 0.3361, 0.6904], ["Hf", 0.8317, 0.1882, 0.725], ["O", 0.3186, 0.6513, 0.6482], ["O", 0.6444, 0.0901, 0.7506], ["Ga", 0.8573, 0.3502, 0.9453], ["O", 0.6917, 0.3599, 0.6467], ["Ga", 0.328, 0.0089, 0.6678], ["Hf", 0.3428, 0.3058, 0.8339], ["O", 0.63, 0.9364, 0.8003]]}, "structure_after_r2scan": {"lattice_angstrom": [[9.567, 5.524, 0.0], [-9.567, 5.524, 0.0], [0.0, 0.0, 46.221]], "sites_fractional": [["Ga", 0.0002, 0.505, 0.6064], ["Ga", 0.167, 0.8339, 0.6078], ["Ga", 0.9949, 0.997, 0.6106], ["Ga", 0.1602, 0.3272, 0.6067], ["Ga", 0.3306, 0.665, 0.6076], ["Ga", 0.3318, 0.1672, 0.6062], ["Ga", 0.495, 0.4991, 0.6051], ["Ga", 0.663, 0.8353, 0.6057], ["Ga", 0.4933, 0.0009, 0.6066], ["Ga", 0.6666, 0.3331, 0.6069], ["Ga", 0.8232, 0.6639, 0.6079], ["Ga", 0.8306, 0.1662, 0.6041], ["N", 0.1672, 0.6686, 0.5933], ["N", 0.3289, 0.9996, 0.5925], ["N", 0.1612, 0.1602, 0.5933], ["N", 0.3261, 0.497, 0.593], ["N", 0.4948, 0.8332, 0.5934], ["N", 0.5004, 0.3338, 0.5929], ["N", 0.6609, 0.6681, 0.5922], ["N", 0.8334, 0.9992, 0.5927], ["N", 0.6624, 0.166, 0.5925], ["N", 0.8323, 0.5026, 0.5933], ["N", 0.9961, 0.8301, 0.5954], ["N", 0.9975, 0.3366, 0.593], ["Ga", 0.1672, 0.6674, 0.551], ["Ga", 0.3327, 0.9998, 0.5507], ["Ga", 0.1653, 0.1649, 0.5513], ["Ga", 0.3321, 0.4997, 0.5509], ["Ga", 0.4992, 0.8332, 0.551], ["Ga", 0.5003, 0.3331, 0.5508], ["Ga", 0.6664, 0.6671, 0.5505], ["Ga", 0.8343, 0.9995, 0.5508], ["Ga", 0.6656, 0.1667, 0.5506], ["Ga", 0.8333, 0.5007, 0.5511], ["Ga", 0.9996, 0.8333, 0.5522], ["Ga", 0.0004, 0.3344, 0.5507], ["N", 0.0, 0.5, 0.537], ["N", 0.1667, 0.8333, 0.537], ["N", 0.0, 0.0, 0.537], ["N", 0.1667, 0.3333, 0.537], ["N", 0.3333, 0.6667, 0.537], ["N", 0.3333, 0.1667, 0.537], ["N", 0.5, 0.5, 0.537], ["N", 0.6667, 0.8333, 0.537], ["N", 0.5, 0.0, 0.537], ["N", 0.6667, 0.3333, 0.537], ["N", 0.8333, 0.6667, 0.537], ["N", 0.8333, 0.1667, 0.537], ["Ga", 0.0, 0.5, 0.4946], ["Ga", 0.1667, 0.8333, 0.4946], ["Ga", 0.0, 0.0, 0.4946], ["Ga", 0.1667, 0.3333, 0.4946], ["Ga", 0.3333, 0.6667, 0.4946], ["Ga", 0.3333, 0.1667, 0.4946], ["Ga", 0.5, 0.5, 0.4946], ["Ga", 0.6667, 0.8333, 0.4946], ["Ga", 0.5, 0.0, 0.4946], ["Ga", 0.6667, 0.3333, 0.4946], ["Ga", 0.8333, 0.6667, 0.4946], ["Ga", 0.8333, 0.1667, 0.4946], ["N", 0.1667, 0.6667, 0.4808], ["N", 0.3333, 1.0, 0.4808], ["N", 0.1667, 0.1667, 0.4808], ["N", 0.3333, 0.5, 0.4808], ["N", 0.5, 0.8333, 0.4808], ["N", 0.5, 0.3333, 0.4808], ["N", 0.6667, 0.6667, 0.4808], ["N", 0.8333, 1.0, 0.4808], ["N", 0.6667, 0.1667, 0.4808], ["N", 0.8333, 0.5, 0.4808], ["N", 0.0, 0.8333, 0.4808], ["N", 1.0, 0.3333, 0.4808], ["Ga", 0.1667, 0.6667, 0.4385], ["Ga", 0.3333, 1.0, 0.4385], ["Ga", 0.1667, 0.1667, 0.4385], ["Ga", 0.3333, 0.5, 0.4385], ["Ga", 0.5, 0.8333, 0.4385], ["Ga", 0.5, 0.3333, 0.4385], ["Ga", 0.6667, 0.6667, 0.4385], ["Ga", 0.8333, 1.0, 0.4385], ["Ga", 0.6667, 0.1667, 0.4385], ["Ga", 0.8333, 0.5, 0.4385], ["Ga", 0.0, 0.8333, 0.4385], ["Ga", 1.0, 0.3333, 0.4385], ["N", 0.0, 0.5, 0.4246], ["N", 0.1667, 0.8333, 0.4246], ["N", 0.0, 0.0, 0.4246], ["N", 0.1667, 0.3333, 0.4246], ["N", 0.3333, 0.6667, 0.4246], ["N", 0.3333, 0.1667, 0.4246], ["N", 0.5, 0.5, 0.4246], ["N", 0.6667, 0.8333, 0.4246], ["N", 0.5, 0.0, 0.4246], ["N", 0.6667, 0.3333, 0.4246], ["N", 0.8333, 0.6667, 0.4246], ["N", 0.8333, 0.1667, 0.4246], ["Ga", 0.0, 0.5, 0.3823], ["Ga", 0.1667, 0.8333, 0.3823], ["Ga", 0.0, 0.0, 0.3823], ["Ga", 0.1667, 0.3333, 0.3823], ["Ga", 0.3333, 0.6667, 0.3823], ["Ga", 0.3333, 0.1667, 0.3823], ["Ga", 0.5, 0.5, 0.3823], ["Ga", 0.6667, 0.8333, 0.3823], ["Ga", 0.5, 0.0, 0.3823], ["Ga", 0.6667, 0.3333, 0.3823], ["Ga", 0.8333, 0.6667, 0.3823], ["Ga", 0.8333, 0.1667, 0.3823], ["N", 0.1667, 0.6667, 0.3684], ["N", 0.3333, 1.0, 0.3684], ["N", 0.1667, 0.1667, 0.3684], ["N", 0.3333, 0.5, 0.3684], ["N", 0.5, 0.8333, 0.3684], ["N", 0.5, 0.3333, 0.3684], ["N", 0.6667, 0.6667, 0.3684], ["N", 0.8333, 1.0, 0.3684], ["N", 0.6667, 0.1667, 0.3684], ["N", 0.8333, 0.5, 0.3684], ["N", 0.0, 0.8333, 0.3684], ["N", 1.0, 0.3333, 0.3684], ["H", 0.3333, 1.0, 0.3464], ["H", 0.1667, 0.1667, 0.3464], ["H", 0.3333, 0.5, 0.3464], ["H", 0.5, 0.8333, 0.3464], ["H", 0.6667, 0.6667, 0.3464], ["H", 0.6667, 0.1667, 0.3464], ["H", 0.8333, 0.5, 0.3464], ["H", 0.0, 0.8333, 0.3464], ["H", 1.0, 0.3333, 0.3464], ["Ga", 0.0075, 0.5047, 0.9992], ["Ga", 0.169, 0.8306, 0.9982], ["Ga", 0.0016, 0.9999, 0.9998], ["Ga", 0.1716, 0.3342, 0.9999], ["Ga", 0.3384, 0.6655, 0.002], ["Ga", 0.3358, 0.1648, 0.0015], ["Ga", 0.5015, 0.4961, 0.9994], ["Ga", 0.6709, 0.8382, 0.0014], ["Ga", 0.5025, 0.0001, 0.0016], ["Ga", 0.6725, 0.3368, 0.9998], ["Ga", 0.8363, 0.6689, 0.9979], ["Ga", 0.8363, 0.1681, 0.0016], ["N", 0.1718, 0.6694, 0.0139], ["N", 0.3331, 0.9962, 0.0137], ["N", 0.1694, 0.1665, 0.0141], ["N", 0.3369, 0.4971, 0.0149], ["N", 0.5028, 0.835, 0.0149], ["N", 0.5045, 0.3313, 0.0142], ["N", 0.6688, 0.668, 0.0129], ["N", 0.836, 0.0026, 0.0149], ["N", 0.6696, 0.1687, 0.0139], ["N", 0.8392, 0.5042, 0.0135], ["N", 0.004, 0.833, 0.0124], ["N", 0.004, 0.3351, 0.0138], ["Ga", 0.1669, 0.6672, 0.056], ["Ga", 0.3325, 0.9988, 0.0562], ["Ga", 0.1667, 0.1669, 0.0561], ["Ga", 0.3338, 0.4989, 0.0564], ["Ga", 0.5003, 0.8334, 0.0567], ["Ga", 0.5009, 0.3335, 0.0562], ["Ga", 0.667, 0.6664, 0.0555], ["Ga", 0.8338, 0.0004, 0.0566], ["Ga", 0.6672, 0.1676, 0.0563], ["Ga", 0.8345, 0.5011, 0.0556], ["Ga", 0.0004, 0.8328, 0.0553], ["Ga", 0.0011, 0.3342, 0.056], ["N", 0.0, 0.5, 0.07], ["N", 0.1667, 0.8333, 0.07], ["N", 0.0, 0.0, 0.07], ["N", 0.1667, 0.3333, 0.07], ["N", 0.3333, 0.6667, 0.07], ["N", 0.3333, 0.1667, 0.07], ["N", 0.5, 0.5, 0.07], ["N", 0.6667, 0.8333, 0.07], ["N", 0.5, 0.0, 0.07], ["N", 0.6667, 0.3333, 0.07], ["N", 0.8333, 0.6667, 0.07], ["N", 0.8333, 0.1667, 0.07], ["Ga", 0.0, 0.5, 0.1124], ["Ga", 0.1667, 0.8333, 0.1124], ["Ga", 0.0, 0.0, 0.1124], ["Ga", 0.1667, 0.3333, 0.1124], ["Ga", 0.3333, 0.6667, 0.1124], ["Ga", 0.3333, 0.1667, 0.1124], ["Ga", 0.5, 0.5, 0.1124], ["Ga", 0.6667, 0.8333, 0.1124], ["Ga", 0.5, 0.0, 0.1124], ["Ga", 0.6667, 0.3333, 0.1124], ["Ga", 0.8333, 0.6667, 0.1124], ["Ga", 0.8333, 0.1667, 0.1124], ["N", 0.1667, 0.6667, 0.1262], ["N", 0.3333, 1.0, 0.1262], ["N", 0.1667, 0.1667, 0.1262], ["N", 0.3333, 0.5, 0.1262], ["N", 0.5, 0.8333, 0.1262], ["N", 0.5, 0.3333, 0.1262], ["N", 0.6667, 0.6667, 0.1262], ["N", 0.8333, 1.0, 0.1262], ["N", 0.6667, 0.1667, 0.1262], ["N", 0.8333, 0.5, 0.1262], ["N", 0.0, 0.8333, 0.1262], ["N", 1.0, 0.3333, 0.1262], ["Ga", 0.1667, 0.6667, 0.1686], ["Ga", 0.3333, 1.0, 0.1686], ["Ga", 0.1667, 0.1667, 0.1686], ["Ga", 0.3333, 0.5, 0.1686], ["Ga", 0.5, 0.8333, 0.1686], ["Ga", 0.5, 0.3333, 0.1686], ["Ga", 0.6667, 0.6667, 0.1686], ["Ga", 0.8333, 1.0, 0.1686], ["Ga", 0.6667, 0.1667, 0.1686], ["Ga", 0.8333, 0.5, 0.1686], ["Ga", 0.0, 0.8333, 0.1686], ["Ga", 1.0, 0.3333, 0.1686], ["N", 0.0, 0.5, 0.1824], ["N", 0.1667, 0.8333, 0.1824], ["N", 0.0, 0.0, 0.1824], ["N", 0.1667, 0.3333, 0.1824], ["N", 0.3333, 0.6667, 0.1824], ["N", 0.3333, 0.1667, 0.1824], ["N", 0.5, 0.5, 0.1824], ["N", 0.6667, 0.8333, 0.1824], ["N", 0.5, 0.0, 0.1824], ["N", 0.6667, 0.3333, 0.1824], ["N", 0.8333, 0.6667, 0.1824], ["N", 0.8333, 0.1667, 0.1824], ["Ga", 0.0, 0.5, 0.2248], ["Ga", 0.1667, 0.8333, 0.2248], ["Ga", 0.0, 0.0, 0.2248], ["Ga", 0.1667, 0.3333, 0.2248], ["Ga", 0.3333, 0.6667, 0.2248], ["Ga", 0.3333, 0.1667, 0.2248], ["Ga", 0.5, 0.5, 0.2248], ["Ga", 0.6667, 0.8333, 0.2248], ["Ga", 0.5, 0.0, 0.2248], ["Ga", 0.6667, 0.3333, 0.2248], ["Ga", 0.8333, 0.6667, 0.2248], ["Ga", 0.8333, 0.1667, 0.2248], ["N", 0.1667, 0.6667, 0.2386], ["N", 0.3333, 1.0, 0.2386], ["N", 0.1667, 0.1667, 0.2386], ["N", 0.3333, 0.5, 0.2386], ["N", 0.5, 0.8333, 0.2386], ["N", 0.5, 0.3333, 0.2386], ["N", 0.6667, 0.6667, 0.2386], ["N", 0.8333, 1.0, 0.2386], ["N", 0.6667, 0.1667, 0.2386], ["N", 0.8333, 0.5, 0.2386], ["N", 0.0, 0.8333, 0.2386], ["N", 1.0, 0.3333, 0.2386], ["H", 0.3333, 1.0, 0.2607], ["H", 0.1667, 0.1667, 0.2607], ["H", 0.3333, 0.5, 0.2607], ["H", 0.5, 0.8333, 0.2607], ["H", 0.6667, 0.6667, 0.2607], ["H", 0.6667, 0.1667, 0.2607], ["H", 0.8333, 0.5, 0.2607], ["H", 0.0, 0.8333, 0.2607], ["H", 1.0, 0.3333, 0.2607], ["O", 0.3358, 0.1541, 0.9612], ["O", 0.1499, 0.1702, 0.8556], ["O", 0.9762, 0.0469, 0.8021], ["O", 0.7907, 0.5229, 0.6923], ["Ga", 0.3419, 0.0046, 0.9437], ["O", 0.1319, 0.2803, 0.6448], ["Ga", 0.7662, 0.7924, 0.6665], ["N", 0.0283, 0.5054, 0.9581], ["O", 0.4542, 0.2311, 0.8546], ["O", 0.9733, 0.1363, 0.6983], ["Ga", 0.4677, 0.2305, 0.8944], ["O", 0.032, 0.7802, 0.818], ["N", 0.6322, 0.4062, 0.9016], ["O", 0.4953, 0.0119, 0.6466], ["Ga", 0.3579, 0.3483, 0.7678], ["Ga", 0.5248, 0.9701, 0.7217], ["Ga", 0.7219, 0.7882, 0.8454], ["O", 0.8809, 0.0647, 0.7515], ["Ga", 0.5635, 0.6071, 0.7296], ["O", 0.2051, 0.8373, 0.6476], ["O", 0.8276, 0.6642, 0.9579], ["O", 0.7026, 0.3576, 0.9596], ["Ga", 0.3177, 0.2662, 0.6768], ["O", 0.746, 0.6324, 0.8552], ["N", 0.6823, 0.6767, 0.9126], ["Ga", 0.5081, 0.7926, 0.7739], ["O", 0.3912, 0.6906, 0.8033], ["Ga", 0.5994, 0.5421, 0.8812], ["O", 0.347, 0.7985, 0.8659], ["O", 0.3616, 0.9378, 0.7025], ["O", 0.2763, 0.4104, 0.6889], ["N", 0.9045, 0.2266, 0.8489], ["Ga", 0.0837, 0.6641, 0.932], ["O", 0.3797, 0.5023, 0.7452], ["O", 0.8721, 0.8225, 0.6999], ["O", 0.9779, 0.0023, 0.9613], ["O", 0.9938, 0.1654, 0.9074], ["Hf", 0.6359, 0.3705, 0.7687], ["O", 0.223, 0.356, 0.8014], ["O", 0.9505, 0.9542, 0.6499], ["O", 0.837, 0.1766, 0.9595], ["Ga", 0.4695, 0.8529, 0.8316], ["Ga", 0.8572, 0.6304, 0.824], ["O", 0.6838, 0.5492, 0.7427], ["O", 0.1884, 0.6063, 0.91], ["Ga", 0.2005, 0.5028, 0.9419], ["O", 0.4928, 0.819, 0.9148], ["O", 0.034, 0.631, 0.7504], ["O", 0.9355, 0.6392, 0.9091], ["O", 0.3386, 0.1584, 0.6456], ["Ga", 0.2759, 0.1063, 0.7341], ["Hf", 0.8271, 0.8787, 0.7745], ["Ga", 0.9643, 0.099, 0.8402], ["O", 0.8183, 0.1598, 0.6437], ["O", 0.5431, 0.7538, 0.8542], ["O", 0.0463, 0.9254, 0.9078], ["O", 0.4143, 0.048, 0.9066], ["Ga", 0.2169, 0.4603, 0.7213], ["Ga", 0.0218, 0.0024, 0.6888], ["O", 0.4739, 0.4825, 0.6445], ["O", 0.7917, 0.3584, 0.7458], ["O", 0.7651, 0.7554, 0.8085], ["O", 0.8788, 0.2532, 0.7873], ["Hf", 0.1888, 0.924, 0.7979], ["Ga", 0.9379, 0.4608, 0.7726], ["Ga", 0.8529, 0.1847, 0.8871], ["Ga", 0.8239, 0.4746, 0.8876], ["Ga", 0.9809, 0.2372, 0.6666], ["O", 0.4449, 0.2509, 0.7488], ["O", 0.289, 0.1181, 0.8118], ["Ga", 0.3333, 0.3165, 0.9436], ["O", 0.3496, 0.6451, 0.9633], ["O", 0.0637, 0.5027, 0.8031], ["O", 0.6352, 0.7677, 0.7534], ["O", 0.2276, 0.9392, 0.7541], ["O", 0.5729, 0.6609, 0.6912], ["Ga", 0.4074, 0.5715, 0.6689], ["O", 0.6828, 0.0682, 0.905], ["O", 0.6565, 0.8513, 0.6462], ["N", 0.1724, 0.3258, 0.9577], ["O", 0.3575, 0.9204, 0.8107], ["O", 0.8524, 0.9481, 0.862], ["Ga", 0.1122, 0.0986, 0.8933], ["Ga", 0.9996, 0.1617, 0.9469], ["Ga", 0.9866, 0.4128, 0.8397], ["O", 0.2298, 0.6206, 0.7041], ["O", 0.4078, 0.8126, 0.7452], ["O", 0.6562, 0.854, 0.9616], ["Ga", 0.1679, 0.6716, 0.6681], ["O", 0.012, 0.5322, 0.6472], ["Ga", 0.6265, 0.9782, 0.9398], ["N", 0.6801, 0.0375, 0.6991], ["O", 0.1894, 0.832, 0.9559], ["O", 0.5981, 0.2111, 0.7995], ["O", 0.3632, 0.524, 0.914], ["Ga", 0.6694, 0.5013, 0.9404], ["O", 0.0632, 0.3652, 0.7443], ["O", 0.3021, 0.2262, 0.9077], ["O", 0.8075, 0.504, 0.7934], ["O", 0.1906, 0.503, 0.8497], ["O", 0.8927, 0.5033, 0.8508], ["O", 0.4289, 0.474, 0.8614], ["N", 0.2166, 0.081, 0.6951], ["Hf", 0.5244, 0.6731, 0.9371], ["Hf", 0.2136, 0.77, 0.73], ["Ga", 0.6529, 0.0133, 0.6608], ["O", 0.482, 0.3943, 0.7982], ["Ga", 0.8511, 0.4284, 0.6698], ["O", 0.9375, 0.817, 0.7552], ["Ga", 0.6266, 0.4708, 0.6673], ["O", 0.075, 0.735, 0.6983], ["O", 0.5005, 0.0085, 0.9612], ["O", 0.7602, 0.6448, 0.6461], ["Ga", 0.6923, 0.1192, 0.7893], ["Hf", 0.8921, 0.6677, 0.724], ["O", 0.5549, 0.0373, 0.8501], ["O", 0.1903, 0.1949, 0.7545], ["Hf", 0.3414, 0.6209, 0.878], ["O", 0.4931, 0.3557, 0.6922], ["Ga", 0.4633, 0.1099, 0.827], ["Ga", 0.88, 0.7761, 0.9183], ["Hf", 0.0368, 0.2155, 0.7753], ["Ga", 0.4956, 0.9517, 0.8867], ["N", 0.5007, 0.4771, 0.9583], ["Ga", 0.2372, 0.5281, 0.8105], ["O", 0.8692, 0.3487, 0.9054], ["O", 0.916, 0.333, 0.6905], ["Hf", 0.8285, 0.1864, 0.7253], ["O", 0.3172, 0.6493, 0.6484], ["O", 0.6404, 0.0887, 0.7508], ["Ga", 0.8567, 0.3511, 0.9451], ["O", 0.6907, 0.3594, 0.6466], ["Ga", 0.3235, 0.0059, 0.6681], ["Hf", 0.3398, 0.306, 0.8342], ["O", 0.6256, 0.9335, 0.8003]]}, "definitions": "The barrier for holes is the channel's valence edge less the insulator's, and that for electrons is the insulator's conduction edge less the channel's. By our own rule, the glass's valence edge passes over one filled level for every 20 anions, which in oxides usually puts it 0.2 to 0.7 eV under the highest, and with nitrogen can put it further. Its conduction edge passes over up to as many empty levels that are spread over fewer than ten atoms.", "run_times": ["r²SCAN and HSE06 on the channel's crystal (4 atoms): 11 s on 16 vCPUs (Intel Xeon).", "melt, quench and vibrations of the glass with PET-MAD, 6 runs (116 atoms): 2,248 to 2,426 s each on 4 vCPUs (AMD EPYC).", "r²SCAN relaxation of the glass in the DFT code, 6 runs (116 atoms): 146 to 1,427 s each on 16 vCPUs (AMD EPYC, Intel Xeon).", "levels of the glass in the DFT code, once with HSE06 and twice with dielectric-dependent PBE0, 6 runs (116 atoms): 472 to 779 s each on 16 vCPUs (AMD EPYC, Intel Xeon).", "melt and quench of the insulator on the channel with PET-MAD, 10 runs (303 atoms): 1,149 to 3,155 s each on 16 vCPUs (AMD EPYC, Intel Xeon).", "r²SCAN relaxation of the stack in the DFT code, 10 runs (393 atoms): 376 to 1,009 s each on 16 vCPUs (AMD EPYC, Intel Xeon)."]}